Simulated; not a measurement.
{"formula": "Ca3N4", "space_group": "C2/m", "property": "plasma frequency and Fermi velocity", "method": {"name": "r²SCAN", "program": "The DFT code and BoltzTraP2 26.3.1", "known_error": "In our tests on 28 metals, its plasma frequencies missed the measured ones by 13% in the median and were mostly too high, most of all in the magnets Fe and FeSn, at 1.7 and 2.6 times the measured."}, "notes": ["BoltzTraP2 interpolated the bands from 1313 irreducible k-points. The sums over the Fermi surface are at 300 K, without spin–orbit coupling. The plasma frequency is Drude's, unscreened. All electrons are taken to have one mean free path λ, which isn't calculated. Correlations that make electrons heavier are left out."], "caution": "Some of these results are doubtful; see the notes after them.", "structure": {"cell": {"a": 6.451, "b": 3.615, "c": 9.258, "beta": 89}, "sites": [["Ca", "2a", 0, 0, 0], ["Ca", "4i", 0.3411, 0, 0.7294], ["N", "4i", 0.0725, 0, 0.5345], ["N", "4i", 0.3306, 0, 0.1644]], "relaxed_in": "r²SCAN", "starting_structure": "a calculated one from the Alexandria database"}, "values": {"plasma_frequency_eV": 0.78, "rms_fermi_velocity_1e5_m_per_s": 1.3, "resistivity_times_mean_free_path_1e-16_ohm_m2": 127, "lowest_plasma_frequency_eV": 0.46, "highest_plasma_frequency_eV": 0.98, "resistivity_times_mean_free_path_along_best_axis_1e-16_ohm_m2": 97.1, "resistivity_times_mean_free_path_along_worst_axis_1e-16_ohm_m2": 279}, "ground_state": {"method": "r²SCAN", "program": "dft", "energy_above_hull_meV_per_atom": 114, "magnetic_order": "none"}, "notes_on_the_results": {"notes": ["The plasma frequency is 0.98 eV at 19° from c, 0.80 along b and 0.46 at 19° from the normal to the bc plane, with a root mean square of 0.78. On their own k-mesh, these sums have 0.21 states per eV and atom at the Fermi level.", "The resistivity times λ is 97.1 × 10⁻¹⁶ Ω m² along b, 102 at 12° from [101] and 279 at 23° from the normal to the bc plane, with a harmonic mean of 127.", "In this method it has few carriers, whose number rests on a slight overlap of the bands, so these figures are only rough."]}, "run_times": {"this_property": ["r²SCAN single point with band energies, 5 runs (7 atoms, 432 k-points): from 5 s (bands at 320 k-points) to 11 s (bands at 1,313 k-points) on 16 vCPUs, summing to 38 s.", "BoltzTraP2, band interpolation and Boltzmann transport, 3 runs (7 atoms, 5 bands): from 4 s (189 irreducible k-points) to 8 s (1,313 irreducible k-points) on 4 vCPUs (AMD EPYC), summing to 16 s.", "Together these used 11 vCPU-minutes."]}}